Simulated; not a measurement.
{"step": "MoOCl3* → MoCl3* + O*", "covered_by": "CH3*, 8 in the cell, or 7.1 a nm²", "face": "Mo(110)", "about": "Part of a network of reactions for the thermal atomic layer deposition of Mo on itself. The slab was cut from the crystal at rev-vdW-DF2's lattice (a = 3.149 Å), and is 6.7 Å thick, with its lowest 50% of atoms held. In rev-vdW-DF2's tests of this slab with Cl, CO and an adatom, a finer k-mesh than the energies' moved an energy of adsorption by up to 0.03 eV (1.5%), a wider cell (where the site was the same) by 0.02 eV (0.8%), and more held layers by 0.02 eV (0.9%), where the percentages are of those energies' mean size. ", "method": "Plane-wave PAW DFT in our DFT code. rev-vdW-DF2 made the structures and vibrations, from starts that learned potentials proposed, and r²SCAN+rVV10, optB88-vdW and RPBE are single points on those structures. optB88-vdW is close kin to rev-vdW-DF2, so their agreement shows little. RPBE has no dispersion, so it binds large fragments too weakly, to the slab and to each other. A star marks what is adsorbed. Energies are electronic, with no zero-point energy unless they say so. PET-MAD ran with D3 dispersion. The slab is Mo64, with its lowest 32 atoms held, in a cell of 1.12 nm² by 25 Å, with a dipole correction. Its k-mesh is 2×2 shifted for structures and 3×3 for energies, which are extrapolated from a Gaussian smearing of 0.2 eV. Each energy had a search for lower electronic states. rev-vdW-DF2's also tested for a magnet, and the other methods have spin only where it found one. In a bond or a structure the slab's atoms are marked (s) and the layer's (l), and z is from the slab's highest atom under the layer alone. Atoms count as bonded within 1.22 times the sum of their covalent radii plus 0.1 Å, and hollows of different stacking aren't told apart. Wavenumbers are with the slab held still, so by the reduced mass the stretch of a bond to one of its atoms is too low, by up to about half where that atom is much the lighter. The layer is held still too, so the stretch of a heavy atom's bond to one of its light atoms can be several times too low. The layer's copies are spectators, and whatever the equation names is added to them. Every structure has that same count, which stay whole on the slab but are arranged anew, and its energy is taken against the layer alone, as its own search arranged it, which needn't be the lowest way. What is added can squeeze the spectators into the rest of a small cell, which can cost more than on a wide face at this coverage. Only a metal atom that is added, bare or in a complex, may bond to spectators, and not if one of its ligands is their like. Any other bond to one counts as another species, and so as another step. Whether such a layer would form, or last at a process's temperature, isn't tested here. Each reactant and product is at its lowest found, in a cell of its own with the whole layer. But MoOCl3* was sought by landing the free molecule, so a lower form may lie behind a barrier. A path may pass through such a form, and the values still count from the given one.", "the_layer_alone_in_rev-vdW-DF2": {"copies_by_their_bonds": {"C to 2 Mo; H to 1 Mo": 3, "C to 3 Mo": 3, "C to 2 Mo": 2}}, "search": "The learned potential PET-MAD began 18 scans and 40 guesses with the bonds half made, tried tops in 112 further arrangements of the spectators, and refined the lowest. DFT tried 3 of its lowest paths, and a lower one may exist. Moves between sites, of the spectators too, are taken to be faster than the step.", "known_errors": ["Against 15 barriers of small molecules on Ru, Rh, Ir and NiAl, derived from measurements (three are those of functionals that match molecular beams, one of them RPBE), the mean absolute error was 0.41 eV (46% of the mean size) in rev-vdW-DF2, 0.50 (55%) in r²SCAN+rVV10, 0.35 (39%) in optB88-vdW and 0.16 (18%) in RPBE. On average rev-vdW-DF2 put the 7 from the gas 0.56 eV (77%) too low, the 5 splittings on the surface 0.29 eV (31%) too low and the 3 recombinations 0.28 eV (22%) too high. In rev-vdW-DF2, 29 differences between them of over 0.2 eV (0.87 on average) were 58% off, and 86% had the right sign. So rev-vdW-DF2 missed our pass mark (0.2 eV and 25%, with differences under 50% off and 85% right in sign). RPBE met it. Trends between faces are barely tested. No measured case had a halogen, a precursor or a large ligand, or was on Mo or a silicide.", "In all 26 whole reactions that were checked against tabulated enthalpies (of metal halides, carbonyls and RuO₄), all four methods put the way from the gaseous precursor to the film too far uphill, by a mean 1.6 to 1.9 eV a molecule (47% to 57% of the mean size). Their spread doesn't show this error, and how it's shared among the steps is unknown.", "That check is of clean faces. Among spectators only two values were checked, water's binding among O on Ru and CO's barrier to burning among O on Rh (with 0.44 of a layer, against the measured 0.5), and the mean absolute error was 0.18 eV (20% of the mean size) in rev-vdW-DF2, 0.33 (37%) in r²SCAN+rVV10, 0.18 (21%) in optB88-vdW and 0.27 (30%) in RPBE. These are too few for a pass.", "A lower arrangement may exist. A fragment that is no step's reactant has seldom had such a start.", "Of 161 random states and tops on covered faces, a search twice as long from another seed found one lower by over 0.1 eV for 29 (18%), by 1.12 eV at most, and only a higher one for 25. It found one for 1 of the 2 that had none.", "In 14 random cases with no spin in the narrower cells, VASP's r²SCAN+rVV10 gave the saddles' heights over their two ends within 0.008 eV of this program's on average (1.0% of their mean size), and 0.04 eV at worst."], "outcome": "The top is a saddle that was converged on DFT's forces, with a negative curvature along its mode. DFT relaxations from its two sides gave the structures before and after it. Those could stop at 0.05 eV/Å, so either may be a shelf and no true minimum.", "top_above_the_reactants_eV": {"covered": {"rev-vdW-DF2": 0.51, "r²SCAN+rVV10": 0.53, "optB88-vdW": 0.54, "RPBE": 0.5, "range": "0.04 eV, 8% of their mean size (0.03 eV without RPBE)"}, "clean": {"rev-vdW-DF2": 0.57, "r²SCAN+rVV10": 0.62, "optB88-vdW": 0.53, "RPBE": 0.46}}, "top_above_the_free_molecule_eV": {"covered": {"rev-vdW-DF2": -2.23, "r²SCAN+rVV10": -2.62, "optB88-vdW": -2.13, "RPBE": 0.49, "range": "3.11 eV, 167% of their mean size (0.49 eV without RPBE)", "signs": "differ, but only by RPBE's"}, "clean": {"rev-vdW-DF2": -4.8, "r²SCAN+rVV10": -5.2, "optB88-vdW": -4.75, "RPBE": -2.72}}, "rise_of_the_top_from_the_clean_face_eV": {"rev-vdW-DF2": 2.57, "r²SCAN+rVV10": 2.57, "optB88-vdW": 2.62, "RPBE": 3.21, "range": "0.64 eV, 23% of their mean size (0.05 eV without RPBE)", "signs": "agree"}, "entrance": "PET-MAD pressed the molecule through the layer onto the slab and lifted it off in several ways, and DFT relaxed only the highest point of the lowest one or two, with the height of its centre held and springs that keep its bonds from stretching far, which can raise it. A point whose layer then moved by over 0.8 Å is passed over, so the easiest way in may be lower. It lay 3.5 Å from the slab, and at -0.38 eV against the free molecule in rev-vdW-DF2. So no clear barrier over the gas was seen, but the potential may hide one further in.", "rates": {"about": "By transition-state theory, at kT/h over the highest in free energy of the top and the two sides, with no tunnelling, diffusion or count of equivalent paths. Where two fragments meet, a constant is per site, and is to be multiplied by both coverages. The adsorbate's atoms vibrate harmonically on a rigid slab, with imaginary modes and those under 50 cm⁻¹ raised to that, which understates the entropy of what is loosely bound. They leave out the layer's own vibrations and the entropy of its arrangements. The products apart have no energy here, so no rise to them is counted.", "°C": [200, 300, 400], "forward": {"rev-vdW-DF2_zero_point_change_to_the_top_eV": 0.0, "rev-vdW-DF2_prefactor_over_the_top_at_300_°C_per_s": "2.0e+12", "log10_rate_constant_per_s": {"rev-vdW-DF2": [6.8, 7.8, 8.5], "r²SCAN+rVV10": [6.7, 7.7, 8.3], "optB88-vdW": [6.6, 7.6, 8.3], "RPBE": [7.0, 7.9, 8.6], "range": [0.4, 0.3, 0.3], "range_without_RPBE": [0.2, 0.2, 0.2]}}, "from_the_gas": {"about": "Of an ideal gas that is trapped at every collision, and then either leaves or takes this step, on 15 sites a nm². It assumes a free way to where the path begins, which may be a ready hole in the layer, so the real chance may be orders of magnitude lower.", "collisions_per_site_and_s_at_10_Pa": [5500.0, 5000.0, 4600.0], "log10_chance_per_collision_if_the_way_in_is_free": {"rev-vdW-DF2": [0.0, 0.0, 0.0], "r²SCAN+rVV10": [0.0, 0.0, 0.0], "optB88-vdW": [0.0, 0.0, 0.0], "RPBE": [-13.9, -12.8, -12.0], "range": [13.9, 12.8, 12.0], "range_without_RPBE": [0.0, 0.0, 0.0]}}}, "in_rev-vdW-DF2": {"apart": {"MoOCl3*": "Mo to 3 Mo; Cl to 1 Mo; Cl to 2 Mo; O to 3 Mo; Mo to a spectator's C"}, "along_the_path": {"before": {"eV_against_the_top_on_the_structures_mesh": -0.49, "parting_Mo1–O5_Å": 2.15, "bonded": "Mo to 3 Mo; Cl to 1 Mo; Cl to 2 Mo; O to 3 Mo; Mo to a spectator's C"}, "top": {"eV_against_the_top_on_the_structures_mesh": 0.0, "parting_Mo1–O5_Å": 3.16, "bonded": "Mo to 4 Mo; Cl to 1 Mo; Cl to 3 Mo; O to 3 Mo; Mo to a spectator's C"}, "after": {"eV_against_the_top_on_the_structures_mesh": -0.12, "parting_Mo1–O5_Å": 3.48, "bonded": "Mo to 4 Mo; Cl to 2 Mo (×2); O to 3 Mo; Mo to a spectator's C"}}, "at_the_top": {"bonds_to_the_slab_Å": {"Mo1–Mo(s)": [2.58, 2.59, 2.65, 3.27], "Cl3–Mo(s)": [2.6], "Cl4–Mo(s)": [2.47, 2.51, 2.71], "O5–Mo(s)": [2.01, 2.05, 2.07]}, "own_bonds_Å": {"Mo1–Cl2": 2.37, "Mo1–Cl3": 2.4, "Mo1–Cl4": 2.97}, "bader_charge_e": -1.82, "bader_charges_e": {"Mo1": 0.93, "Cl2": -0.56, "Cl3": -0.57, "Cl4": -0.56, "O5": -1.06}, "work_function_eV": {"the_layer_alone": 3.7, "with_it": 4.76}, "wavenumbers_cm-1": "38 86 113 133 156 173 186 197 242 248 317 324 376 422 501", "to_the_nearest_spectators_Å": ["Mo1–C(l) 2.14", "O5–H(l) 2.28", "Cl3–H(l) 2.30"], "structure_Å": "Mo1 0.00 0.00 1.94; Cl2 0.71 -0.75 4.07; Cl3 0.75 2.23 2.42; Cl4 2.96 -0.23 1.84; O5 1.18 -2.81 1.11; Mo(s) -1.29 -1.01 -0.05; Mo(s) -2.05 1.53 -0.11; Mo(s) 1.42 -1.07 0.05; Mo(s) 0.63 1.57 -0.09; Mo(s) 4.34 -1.04 -0.04; Mo(s) 3.41 1.54 -0.17; Mo(s) -0.27 -3.62 -0.13; Mo(s) 2.51 -3.68 -0.12; C(l) -1.74 -1.17 2.35; H(l) -0.52 -4.06 1.97; H(l) -1.18 3.45 2.19"}}, "notes": ["Past the top further bonds part, to give MoCl2* + Cl* + O*, so the path doesn't end at the equation's products."], "doubts": ["Some of these results are doubtful; see the notes after them."], "notes_on_the_results": {"doubts": ["In rev-vdW-DF2 1 of 5 starts of MoOCl3* on the clean face didn't stay as they were. The lowest of those became MoOCl2* + Cl*, 0.23 eV below the given state, which may be short-lived.", "On PET-MAD 60 of 64 starts of MoOCl3* on the clean face broke up, so it may split as it lands. Its state is only the lowest that stayed whole.", "On a rigid slab the saddle has no imaginary mode, so its lowest one is left out of the rates."]}, "run_times": ["a search for a fragment's layers with the learned potential PET-MAD (128 atoms): 2,259 s on 16 vCPUs (AMD EPYC).", "anneals by molecular dynamics, and relaxations with a learned potential, and not DFT (96 atoms): 105 s on one shared H100.", "relaxations with a learned potential, and not DFT (96 atoms): 1 s on one shared H100.", "rev-vdW-DF2 relaxation of a slab in our DFT code, 5 runs (96 atoms): 73 to 190 s each on 16 vCPUs (AMD EPYC).", "rev-vdW-DF2 single point on a slab in our DFT code, with a search for lower electronic states, 3 runs (96 to 101 atoms): 22 to 349 s each on 16 vCPUs (AMD EPYC).", "a search for a fragment's poses with the learned potential PET-MAD (69 atoms): 358 s on 16 vCPUs (AMD EPYC).", "a search for a step's saddles with the learned potential PET-MAD, 2 runs (69 to 101 atoms): 811 to 1,869 s each on 16 vCPUs (AMD EPYC, Intel Xeon).", "a search for a fragment's poses among spectators with the learned potential PET-MAD (101 atoms): 1,293 s on 16 vCPUs (Intel Xeon).", "rev-vdW-DF2 search for a saddle and its ends in our DFT code, with the learned potential PET-MAD choosing the steps (101 atoms): 2,567 s on 16 vCPUs (Intel Xeon).", "r²SCAN+rVV10 single point on a slab in our DFT code, with a search for lower electronic states, 2 runs (96 to 101 atoms): 133 to 233 s each on 16 vCPUs (AMD EPYC).", "optB88-vdW single point on a slab in our DFT code, with a search for lower electronic states, 2 runs (96 to 101 atoms): 44 to 166 s each on 16 vCPUs (AMD EPYC, Intel Xeon).", "RPBE single point on a slab in our DFT code, with a search for lower electronic states, 2 runs (96 to 101 atoms): 36 to 60 s each on 16 vCPUs (AMD EPYC).", "rev-vdW-DF2 force constants of an adsorbate by finite differences in our DFT code (101 atoms): 494 s on 16 vCPUs (AMD EPYC)."]}